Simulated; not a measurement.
{"formula": "Mg12In3Sn", "space_group": "P4/mmm", "property": "Mössbauer parameters", "of": {"nucleus": "119Sn"}, "method": {"name": "r²SCAN", "program": "dft", "known_error": "In our tests its isomer shifts missed 27 measured ones by 0.12 mm/s on average, and its splittings were typically a quarter off, and too large for tin(II)."}, "notes": ["The parameters are for atoms at rest. Velocities are for the γ ray of 23.87 keV.", "The isomer shift is against CaSnO₃ or SnO₂, from the density at the nucleus by a straight line that is fitted to the measured shifts of 27 sites. How well it ranks similar crystals hasn't been tested.", "Spin–orbit coupling is left out, which can move the gradients at and beside In and Sn. In our tests it moved some heavy elements' by next to nothing, and Bi's in Bi₂Se₃ by over half."], "caution": "Some of these results are doubtful; see the notes after them.", "structure": {"cell": {"a": 4.456, "c": 17.894}, "sites": [["Mg", "1a", 0, 0, 0], ["Mg", "1b", 0, 0, 0.5], ["Mg", "2g", 0, 0, 0.2502], ["Mg", "4i", 0, 0.5, 0.1252], ["Mg", "4i", 0, 0.5, 0.3743], ["In", "1c", 0.5, 0.5, 0], ["In", "2h", 0.5, 0.5, 0.2495], ["Sn", "1d", 0.5, 0.5, 0.5]], "relaxed_in": "r²SCAN", "starting_structure": "a calculated one from the Alexandria database"}, "values": {"sites": {"Sn": {"isomer_shift_mm_per_s": 2.06, "quadrupole_splitting_mm_per_s": null}}}, "ground_state": {"method": "r²SCAN", "program": "dft", "energy_above_hull_meV_per_atom": 14, "magnetic_order": "none"}, "notes_on_the_results": {"notes": ["At Sn the quadrupole splitting comes out as 0.20 mm/s in size. That isn't given as a value, since a coarser mesh of k-points changes it by 0.06 mm/s."]}, "run_times": {"this_property": ["r²SCAN single point with electric field gradients (16 atoms, 588 k-points): 12 s on 16 vCPUs (AMD EPYC).", "r²SCAN single point with electric field gradients (16 atoms, 256 k-points): 26 s on 4 vCPUs (AMD EPYC).", "Together these used 4.9 vCPU-minutes."]}}